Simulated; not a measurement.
{"formula": "FeTe", "space_group": "Cmme", "property": "the elastic constants, and the bulk, shear and Young's moduli, in a hybrid", "method": {"name": "small strains in a hybrid, starting from the crystal as relaxed in B3LYP", "program": "dft", "run_in": "B3LYP", "as_run": ["The DFT code strained the relaxed crystal in B3LYP. Its stresses aren't corrected for its coarse k-mesh, since we make no such correction for a magnetic insulator."], "by_quantity": ["elastic constant C₁₁, elastic constant C₁₂, elastic constant C₁₃, elastic constant C₃₃, elastic constant C₄₄, elastic constant C₆₆: B3LYP; from a calculation that gave no moduli"], "in_general": "The crystal is strained slightly along each independent direction, in the hybrid that relaxed it and its own magnetic order. Each cell's atoms are relaxed on a coarse k-mesh, and r²SCAN's change of stress on a fine one corrects for that, except in a magnetic or correlated insulator, or where a strain nearly closes r²SCAN's gap. The moduli are Hill's means at 0 K. The DFT code relaxes the crystal and each strained cell's atoms, and gives the stresses. Our own scripts combine them and fit the constants.", "caveats": ["Real crystals have extra Fe between the layers, as in Fe₁.₀₅Te. It is left out here."]}, "notes": ["The DFT code strained the relaxed crystal in B3LYP. Its stresses aren't corrected for its coarse k-mesh, since we make no such correction for a magnetic insulator."], "caution": "Some of these results are doubtful; see the notes after them.", "values": {"bulk_modulus_in_GPa": null, "shear_modulus_in_GPa": null, "Young's_modulus_in_GPa": null}, "structure": {"cell": {"a": 5.702, "b": 6.278, "c": 11.504}, "sites": [["Fe", "4a", 0.25, 0, 0], ["Te", "4g", 0, 0.25, 0.1427]], "relaxed_in": "B3LYP", "starting_structure": "a calculated one from the Materials Project"}, "notes_on_the_results": {"notes": ["Elastic constants in GPa (atoms relaxed under strains of about 1%, x along a and y in the plane of a and b): C₁₁ = 27.6, C₁₂ = 6.8, C₁₃ = 0.0, C₂₂ = 24.5, C₂₃ = 0.0, C₃₃ = 0.1, C₄₄ = −0.1, C₅₅ = 0.0, C₆₆ = 12.5.", "No moduli are given, since the strain ε₃ costs too little to tell whether the crystal is mechanically stable."], "on_the_method": {"caveats": ["Its layers, chains or molecules are all but unbound in this functional, so its volume probably depends on where the relaxation stopped."]}}, "run_times": {"this_calculation": ["B3LYP relaxation in a fixed cell for the elastic constants, 7 runs (8 atoms, 25 k-points, spin-polarised, cell with vacuum): from 37 s (1 step) to 2.0 min (4 steps) on 16 vCPUs, summing to 7.0 min."]}}